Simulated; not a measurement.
{"formula": "RhBi3", "space_group": "Cmcm", "property": "relaxed structure and formation energy", "method": {"name": "r²SCAN+rVV10", "program": "dft", "known_error": "On layered crystals in our tests, it missed measured formation enthalpies by 0.08 eV per atom and volumes by 1.9% on average. Its competing phases and elements may have used any of our builds. Put on one zero, their energies agreed within 0.13 meV per atom in nine of ten, but about one magnetic run in fifty ended in another state."}, "notes": ["A learned potential took the relaxation's first steps, and DFT finished it. No distortion of lower symmetry was looked for, except any that an order of spins or orbitals brings, so the crystal may be unstable against one.", "The values with spin–orbit coupling rest on a further run, with no atom moved. All the others leave it out. In our tests on four compounds of Pb, formation energies lay 0.12 eV per atom below measured enthalpies on average without the coupling, and 0.03 below with it.", "The hull is built from a list of measured and predicted phases of these elements, in the same method. Most of those were relaxed by a learned potential and then loosely by DFT, which in a few left the potential's cell as it was.", "In our tests the cohesive energies of 22 transition metals missed by 0.4 eV per atom on average, and a compound carries its elements' errors in proportion.", "Without spin–orbit coupling, which lowers free atoms of Tl, Pb, Bi and Po, the cohesive energy is too high.", "The states at the Fermi level are averaged over about 0.1 eV.", "A label such as Bi1 counts that element's sites, in the structure's order.", "The formation energy is relative to fcc Rh and rhombohedral Bi."], "structure": {"cell": {"a": 3.768, "b": 12.816, "c": 8.569}, "sites": [["Rh", "4c", 0, 0.2357, 0.25], ["Bi", "4c", 0, 0.5763, 0.25], ["Bi", "8f", 0, 0.1489, 0.5582]], "relaxed_in": "r²SCAN+rVV10", "before_relaxation": {"source": "a calculated one from the Alexandria database", "space_group": "Cmcm", "cell": {"a": 3.872, "b": 12.702, "c": 8.679}, "sites": [["Rh", "4c", 0, 0.2359, 0.25], ["Bi", "4c", 0, 0.5753, 0.25], ["Bi", "8f", 0, 0.1481, 0.5587]]}}, "values": {"formation_energy_eV_per_atom": -0.083, "energy_above_hull_meV_per_atom": 92, "cohesive_energy_eV_per_atom": 3.45, "band_gap_eV": 0.0, "states_at_fermi_level_per_eV_per_atom": 0.49, "unenhanced_sommerfeld_coefficient_mJ_per_K2_per_mol_of_atoms": 1.16, "density_g_per_cm3": 11.72, "volume_Å3_per_atom": 25.86, "magnetic_order": "none", "formation_energy_with_spin_orbit_eV_per_atom": -0.039, "band_gap_with_spin_orbit_eV": 0.0, "states_at_fermi_level_with_spin_orbit_per_eV_per_atom": 0.49, "dimensions_of_bonding": 2, "is_polar": false, "nearest_neighbours_Å": {"Rh–Bi": 2.78}, "neighbours": {"Rh": "8 Bi (2 at 2.78, 2 at 2.87 and 4 at 2.91 Å)", "Bi1": "2 Rh at 2.78 Å (85° apart) and 4 Bi at 3.37 Å", "Bi2": "3 Rh (1 at 2.87 and 2 at 2.91 Å) and 5 Bi (1 at 3.29, 2 at 3.36 and 2 at 3.37 Å)"}, "shortest_distances_of_other_pairs_Å": {"Rh–Rh": 3.77}, "lowest_mixture_of_other_formulas": [{"formula": "RhBi2", "space_group": "P2_1/c", "share_of_atoms": 0.75, "formation_energy_eV_per_atom": -0.232, "structure_is_from": "the Materials Project"}, {"formula": "Bi", "share_of_atoms": 0.25}], "energy_above_that_mixture_meV_per_atom": 92}, "measured": ["Measured on Bi3Rh (NiB3 type, orthorhombic, Pnma): band gap 0 eV (a metal, no gap).", "Measured on RhBi3 (β): density 10.7 g/cm³ (metastable phase, pycnometric).", "Measured on RhBi3 (Pnma): density 11.34 g/cm³ (powder, 293 K, annealed at 250 C, immersion in CCl4).", "Measured on RhBi3 (β): density 11 g/cm³ (metastable phase, X-ray)."], "notes_on_the_results": {"notes": ["The strongest bonds, judged by their lengths, form layers, and the shortest contact between those is Bi–Bi at 3.82 Å.", "Another structure of this formula, one built by analogy with a form of RhSb₃, in space group Im-3, lies 91 meV per atom below the crystal. That structure has a formation energy of −0.173 eV per atom and 28.2 Å³ per atom, and is listed with 16 atoms in its primitive cell. On its own mesh of k-points, that structure's gap is zero in r²SCAN+rVV10.", "No lower state came from starting with parallel or opposed spins."]}, "run_times": {"relaxation_and_ground_state": ["The learned potential PET-MAD, first guess at the structure, which DFT may not use (8 atoms): 20 s on 4 vCPUs (AMD EPYC).", "r²SCAN+rVV10 single point, 5 runs (8 atoms): from 6 s (144 k-points, light settings) to 16 s (144 k-points, spin-polarised, light settings) on 4 vCPUs (Intel Xeon), summing to 60 s.", "r²SCAN+rVV10 single point, 4 runs (16 atoms, 72 k-points, spin-polarised, light settings): 10 to 14 s each on 16 vCPUs (Intel Xeon), summing to 46 s.", "r²SCAN+rVV10 relaxation, 2 runs (8 atoms): 14 s (240 k-points, 8 steps) and 25 s (432 k-points, 7 steps) on 16 vCPUs (Intel Xeon).", "r²SCAN+rVV10 single point with band energies (8 atoms, 270 k-points, bands at 217 k-points): 17 s on 16 vCPUs (Intel Xeon).", "r²SCAN+rVV10 single point with density of states (8 atoms, 96 k-points, 768-point k-mesh for the density of states): 8 s on 16 vCPUs (Intel Xeon).", "r²SCAN+rVV10+SOC single point with density of states (8 atoms, 96 k-points, 768-point k-mesh for the density of states): 31 s on 16 vCPUs (Intel Xeon).", "Together these used 43 vCPU-minutes."]}}